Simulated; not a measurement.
{"series": "Au adatoms on Co(0001), under strain", "what_changes": "the biaxial strain", "about": "These values are gathered from the members' own records, and the series may have further members that aren't given here. A pair of members is compared in the methods that have both. The methods disagree on it if two put it in opposite orders, each by more than any stated margin, and it's otherwise too close to tell if one is within that margin. Signs are counted likewise. A percentage is null where the mean size is within the margin. Agreement between methods doesn't show that they're right.", "quantities": [{"quantity": "barrier for hopping, in the easiest direction, in eV", "methods_and_checks": [{"for": ["3% of biaxial compression", "1.5% of biaxial compression", "1.5% of biaxial tension", "3% of biaxial tension"], "about": "Plane-wave PAW in the DFT code. Sites and paths were searched on a learned potential that was corrected to each member's first method, and were converged in every semilocal one, while any hybrid's values are single points. A barrier for hopping is the highest saddle on the lowest route that was found from the adatom's lowest site to a copy of it, less that site's energy. On flat faces, mostly of metals, r²SCAN+rVV10's barriers have a median error of 26% against 87 measurements, which misses our mark of 20%. No strained, capped, alloyed or partly covered metal was among them."}, {"for": ["no strain"], "about": "Plane-wave PAW in the DFT code. Sites and paths were searched on a learned potential that was corrected to each member's first method, and were converged in every semilocal one, while any hybrid's values are single points. A barrier for hopping is the highest saddle on the lowest route that was found from the adatom's lowest site to a copy of it, less that site's energy. On flat faces, mostly of metals, r²SCAN+rVV10's barriers have a median error of 26% against 87 measurements, which misses our mark of 20%."}], "members": [{"member": "3% of biaxial compression", "RPBE": 0.059, "r²SCAN+rVV10": 0.068}, {"member": "1.5% of biaxial compression", "RPBE": 0.066, "r²SCAN+rVV10": 0.081}, {"member": "no strain", "RPBE": 0.073, "r²SCAN+rVV10": 0.093}, {"member": "1.5% of biaxial tension", "RPBE": 0.079, "r²SCAN+rVV10": 0.104}, {"member": "3% of biaxial tension", "RPBE": 0.084, "r²SCAN+rVV10": 0.114}], "agreement": {"margin": 0.02, "r²SCAN+rVV10 against RPBE": {"on_each_member's_sign": {"agree": 5, "disagree": 0}, "on_each_pair's_order": {"agree": 1, "disagree": 0, "too_close_to_tell": 9}, "mean_difference": 0.0198, "mean_absolute_difference_as_percent_of_the_mean_size": 27.4, "mean_absolute_difference_in_changes_between_members_as_percent_of_their_mean_size": null}}}, {"quantity": "adsorption energy, in eV", "methods_and_checks": ["Plane-wave PAW in the DFT code. Sites and paths were searched on a learned potential that was corrected to each member's first method, and were converged in every semilocal one, while any hybrid's values are single points. An adsorption energy is from the clean slab and the free atom, and is negative where the atom binds. Against 26 measured adsorption energies of metal atoms, nearly all on metals, r²SCAN+rVV10's median error is 26% (0.53 eV; always guessing the measured median gives 15%), and it binds too strongly in 21. That misses our mark of 10%."], "members": [{"member": "3% of biaxial compression", "RPBE": -2.509, "r²SCAN+rVV10": -3.533}, {"member": "1.5% of biaxial compression", "RPBE": -2.557, "r²SCAN+rVV10": -3.574}, {"member": "no strain", "RPBE": -2.589, "r²SCAN+rVV10": -3.606}, {"member": "1.5% of biaxial tension", "RPBE": -2.615, "r²SCAN+rVV10": -3.62}, {"member": "3% of biaxial tension", "RPBE": -2.647, "r²SCAN+rVV10": -3.625}], "agreement": {"margin": 0.02, "r²SCAN+rVV10 against RPBE": {"on_each_member's_sign": {"agree": 5, "disagree": 0}, "on_each_pair's_order": {"agree": 7, "disagree": 0, "too_close_to_tell": 3}, "mean_difference": -1.01, "mean_absolute_difference_as_percent_of_the_mean_size": 39.0, "mean_absolute_difference_in_changes_between_members_as_percent_of_their_mean_size": 31.1}}}]}